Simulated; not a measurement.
{"formula": "Ni5Ge3", "space_group": "C2/c", "property": "surface energy and work function", "of": {"face": "(0 0 1)", "terminations": ["Ni, with Ni at 0.32 Å and Ge at 0.52 Å beneath it as cut", "Ge, with Ni at 0.57 Å beneath it as cut"]}, "method": {"name": "r²SCAN on a slab", "program": "dft", "known_error": "In our r²SCAN tests, work functions were 0.2 eV too low on average and up to 0.7 (37 faces of 16 crystals), and five elements' mean surface energies within 21% of measurement; compounds' are untested."}, "notes": ["The slab has no spin, so any moment that Ni would take up at the face is left out.", "The surface stress is rough: in our test on one face of a metal, it went from 0.8 to 1.9 N/m with the mesh and the thickness.", "The cut breaks 36.3 Ni–Ge (2.33 to 2.87 Å) and 19.6 Ni–Ni (2.51 to 2.66 Å) bonds per nm², for the two new faces together.", "The slab's two sides differ, so its energy and stress are their means, and any pair of numbers is in the order of the terminations.", "The slab is bare and stoichiometric. A learned potential (PET-OMat) chose its cut and starting positions, from which r²SCAN relaxed it, with its middle held. A reconstruction may have been missed, and no other thickness was tried."], "values": {"mean_surface_energy_J_per_m2": 1.58, "work_function_eV": [4.69, 4.83], "mean_tensile_surface_stress_averaged_over_directions_N_per_m": 1.8, "outer_atoms_move_out_from_slab_middle_A": [{"Ni": -0.22}, {"Ge": -0.1}]}, "structure": {"cell": {"a": 10.726, "b": 6.675, "c": 6.307, "beta": 120.93}, "sites": [["Ni", "4c", 0.25, 0.25, 0], ["Ni", "8f", 0.0729, 0.2437, 0.1455], ["Ni", "8f", 0.174, 0.4136, 0.5859], ["Ge", "4e", 0, 0.6033, 0.25], ["Ge", "8f", 0.1509, 0.0663, 0.5488]], "relaxed_in": "r²SCAN", "starting_structure": "a calculated one from the Materials Project", "slab": {"atoms": 32, "thickness_A": 10.8, "surface_cell": {"a": 6.32, "b": 6.32, "gamma": 116.2}}}, "ground_state": {"method": "r²SCAN", "program": "dft", "energy_above_hull_meV_per_atom": 0, "magnetic_order": "none"}, "notes_on_the_results": {"notes": ["Another cut of this face gives 1.53 J/m².", "The remaining notes are on the crystal's structure and ground state.", "The crystal's relaxation began in space group C2 with 16 atoms in the primitive cell, and ended within 0.03 Å of the higher symmetry of space group C2/c."]}, "run_times": {"this_property": ["The learned potential PET-OMat, first guess at the structure, which DFT may not use (16 atoms): 9 s on 4 vCPUs (AMD EPYC).", "The learned potential PET-OMat, screening and relaxations of candidate slabs, 3 runs (at most 112 atoms): from 56 s (1 face) to 4.2 min (17 faces) on 16 vCPUs, summing to 6.8 min.", "r²SCAN relaxation in a fixed cell, 4 runs (cell with vacuum): from 76 s (32 atoms, 36 k-points, 5 steps) to 7.5 min (96 atoms, 18 k-points, 7 steps) on 16 vCPUs, summing to 16 min.", "r²SCAN single point, 6 runs: from 65 s (16 atoms, 972 k-points) to 7.0 min (96 atoms, 36 k-points, cell with vacuum) on 16 vCPUs, summing to 23 min.", "r²SCAN single point (16 atoms, 1,224 k-points): 5.0 min on 4 vCPUs (AMD EPYC 9R45).", "r²SCAN single point (64 atoms, 54 k-points, cell with vacuum): 9 s on one H100 GPU.", "Together these used 12 vCPU-hours and 9 s of an H100.", "These runs were for 4 cuts of its faces together."]}}